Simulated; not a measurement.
{"formula": "LiCuCO3", "space_group": "Ibca", "property": "effective masses", "method": {"name": "r²SCAN without spin–orbit coupling or phonons, as the bare bands' conductivity masses, averaged over each edge's carriers at 300 K", "program": "The DFT code and BoltzTraP2 26.3.1", "known_error": "We have no test on bands as narrow as its holes', whose masses depend strongly on the functional, and whose real carriers often hop as small polarons, while in our tests the electrons' masses of 12 semiconductors were 8% off HSE06's."}, "notes": ["A carrier's mass is the harmonic mean over directions.", "The distance to the next band is the least at one k-point, among the states within 0.1 eV of the edge.", "Values are capped at 50 mₑ. A heavier mass is only rough, and the interpolation's noise can make it far too light.", "Coordinates of k are in the reciprocal axes of the conventional cell.", "The remaining notes are on the crystal's structure and ground state.", "r²SCAN binds monovalent Cu in oxides too weakly against divalent Cu and the metal, by about 0.1 eV for each Cu atom in our test against measurement. So it makes Cu₂O unstable against CuO and Cu, though the real one is stable.", "r²SCAN puts Cu's and Ag's filled d levels too high, so such a compound's gap is typically 0.8 to 1.5 eV too narrow, and can close."], "caution": "Some of these results are doubtful; see the notes after them.", "values": {"electron_mass_mₑ": 2.1, "electron_masses_by_direction_mₑ": {"along c": 1.0, "along b": 3.4, "along a": 6.8}, "electron_density_of_states_mass_mₑ": 2.4, "effective_density_of_conduction_states_at_300_K_per_cm3": 9.4e+19, "conduction_bottom_at": "Γ", "distance_to_the_next_conduction_band_eV": 0.14, "hole_mass_mₑ": 3.2, "hole_masses_by_direction_mₑ": {"along b": 1.2, "along a": 8.3, "along c": "over 50"}, "hole_density_of_states_mass_mₑ": 14, "effective_density_of_valence_states_at_300_K_per_cm3": 1.3e+21, "valence_top_at": "near k = (0.44, 0, 0)", "distance_to_the_next_valence_band_eV": 0.0}, "structure": {"cell": {"a": 5.44, "b": 5.627, "c": 16.625}, "sites": [["Li", "8c", 0.2456, 0, 0.25], ["Cu", "8d", 0.25, 0.1363, 0], ["C", "8e", 0, 0.25, 0.1422], ["O", "8e", 0, 0.25, 0.2207], ["O", "16f", 0.1674, 0.1289, 0.1075]], "relaxed_in": "r²SCAN", "starting_structure": "a calculated one from the Materials Project"}, "ground_state": {"method": "r²SCAN", "program": "dft", "energy_above_hull_meV_per_atom": 56, "magnetic_order": "none"}, "notes_on_the_results": {"notes": ["Holes, whose edge lies at a point near k = (0.44, 0, 0): 1.22 mₑ along b, 8.28 along a and 720 along c, with a harmonic mean of 3.18. Their density-of-states mass, with all bands and valleys, is 14.2 mₑ. At the edge's own wavevector, the next band lies 0.05 eV lower. Among the states within 0.1 eV of the edge, that vertical distance falls to zero.", "HSE06 puts the conduction bottom near k = (0.44, 0, 0), so the electrons' masses may differ from these.", "The remaining notes are on the crystal's structure and ground state.", "Another structure of this formula, one from the Materials Project in space group P2_1/c, lies 21 meV per atom below the crystal."]}, "run_times": {"this_property": ["r²SCAN single point with band energies, 6 runs (24 atoms, 36 k-points): from 9 s (bands at 48 k-points) to 48 s (bands at 320 k-points) on 16 vCPUs, summing to 2.2 min.", "r²SCAN single point with band energies (24 atoms, 36 k-points, bands at 1 k-point): 12 s on 4 vCPUs (Intel Xeon).", "BoltzTraP2, band interpolation and Boltzmann transport (24 atoms, 7 bands, 792 irreducible k-points): 25 s on 4 vCPUs (AMD EPYC).", "Together these used 38 vCPU-minutes."]}}